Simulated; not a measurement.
{"series": "Cu adatoms at steps of Al", "what_changes": "the step", "about": "These values are gathered from the members' own records, and the series may have further members that aren't given here. A pair of members is compared in the methods that have both. The methods disagree on it if two put it in opposite orders, each by more than any stated margin, and it's otherwise too close to tell if one is within that margin. Signs are counted likewise. A percentage is null where the mean size is within the margin. Agreement between methods doesn't show that they're right.", "quantities": [{"quantity": "barrier for hopping along the step's foot, in eV", "methods_and_checks": ["Plane-wave PAW in the DFT code. Sites and paths were searched on a learned potential that was corrected to each member's first method, and were converged in every semilocal one, while any hybrid's values are single points. The steps lie only four to six rows apart, and wider terraces weren't tried. That, the slab's thinness and its k-mesh can each move a small value by a large part of itself. A barrier for hopping is the highest saddle on the lowest route that was found from the adatom's lowest site to a copy of it, less that site's energy. Against 5 measured barriers along steps, r²SCAN+rVV10's median error is 35% (0.27 eV), and against 10 measured Ehrlich–Schwoebel barriers it is 0.15 eV (120% of their mean size), with 0.68 eV the worst. PBEsol's are 39% and 136%, and RPBE's 30% and 98%. Always guessing the median measured value would err by 18% and 0.05 eV (44%), so both miss our marks. It was noticed afterwards that one measured descent probably counts from a trap at the step's brink. Counted so, r²SCAN+rVV10's median error falls to 0.10 eV (85%), which still misses. Real steps have kinks, at which descent can be easier."], "members": [{"member": "a B step (with a triangular microfacet) of Al(111)", "r²SCAN+rVV10": 0.489, "PBEsol": 0.454, "RPBE": 0.395}, {"member": "a close-packed step of Al(100)"}, {"member": "an A step (with a square microfacet) of Al(111)", "r²SCAN+rVV10": 0.613, "PBEsol": 0.564, "RPBE": 0.49}]}, {"quantity": "Ehrlich–Schwoebel barrier, by a hop, in eV", "methods_and_checks": ["Plane-wave PAW in the DFT code. Sites and paths were searched on a learned potential that was corrected to each member's first method, and were converged in every semilocal one, while any hybrid's values are single points. The steps lie only four to six rows apart, and wider terraces weren't tried. That, the slab's thinness and its k-mesh can each move a small value by a large part of itself. An Ehrlich–Schwoebel barrier is the descent's saddle less that of the terrace's hop. Against 5 measured barriers along steps, r²SCAN+rVV10's median error is 35% (0.27 eV), and against 10 measured Ehrlich–Schwoebel barriers it is 0.15 eV (120% of their mean size), with 0.68 eV the worst. PBEsol's are 39% and 136%, and RPBE's 30% and 98%. Always guessing the median measured value would err by 18% and 0.05 eV (44%), so both miss our marks. It was noticed afterwards that one measured descent probably counts from a trap at the step's brink. Counted so, r²SCAN+rVV10's median error falls to 0.10 eV (85%), which still misses. Real steps have kinks, at which descent can be easier."], "members": [{"member": "a B step (with a triangular microfacet) of Al(111)", "r²SCAN+rVV10": 0.341, "PBEsol": 0.332, "RPBE": 0.182}, {"member": "an A step (with a square microfacet) of Al(111)", "r²SCAN+rVV10": 0.238, "PBEsol": 0.271, "RPBE": 0.113}], "agreement": {"margin": 0.02, "all methods": {"on_each_member's_sign": {"agree": 2, "disagree": 0}, "on_each_pair's_order": {"agree": 1, "disagree": 0}}, "PBEsol against r²SCAN+rVV10": {"on_each_member's_sign": {"agree": 2, "disagree": 0}, "on_each_pair's_order": {"agree": 1, "disagree": 0}, "mean_difference": 0.012, "mean_absolute_difference_as_percent_of_the_mean_size": 7.3, "mean_absolute_difference_in_changes_between_members_as_percent_of_their_mean_size": 40.8}, "RPBE against r²SCAN+rVV10": {"on_each_member's_sign": {"agree": 2, "disagree": 0}, "on_each_pair's_order": {"agree": 1, "disagree": 0}, "mean_difference": -0.142, "mean_absolute_difference_as_percent_of_the_mean_size": 49.1, "mean_absolute_difference_in_changes_between_members_as_percent_of_their_mean_size": 33.0}}}, {"quantity": "Ehrlich–Schwoebel barrier, by exchange, in eV", "methods_and_checks": ["Plane-wave PAW in the DFT code. Sites and paths were searched on a learned potential that was corrected to each member's first method, and were converged in every semilocal one, while any hybrid's values are single points. The steps lie only four to six rows apart, and wider terraces weren't tried. That, the slab's thinness and its k-mesh can each move a small value by a large part of itself. An Ehrlich–Schwoebel barrier is the descent's saddle less that of the terrace's hop. Against 5 measured barriers along steps, r²SCAN+rVV10's median error is 35% (0.27 eV), and against 10 measured Ehrlich–Schwoebel barriers it is 0.15 eV (120% of their mean size), with 0.68 eV the worst. PBEsol's are 39% and 136%, and RPBE's 30% and 98%. Always guessing the median measured value would err by 18% and 0.05 eV (44%), so both miss our marks. It was noticed afterwards that one measured descent probably counts from a trap at the step's brink. Counted so, r²SCAN+rVV10's median error falls to 0.10 eV (85%), which still misses. Real steps have kinks, at which descent can be easier."], "members": [{"member": "a B step (with a triangular microfacet) of Al(111)", "r²SCAN+rVV10": -0.037, "PBEsol": -0.043, "RPBE": -0.056}, {"member": "an A step (with a square microfacet) of Al(111)", "r²SCAN+rVV10": -0.119, "PBEsol": -0.112, "RPBE": -0.134}], "agreement": {"margin": 0.02, "all methods": {"on_each_member's_sign": {"agree": 2, "disagree": 0}, "on_each_pair's_order": {"agree": 1, "disagree": 0}}, "PBEsol against r²SCAN+rVV10": {"on_each_member's_sign": {"agree": 2, "disagree": 0}, "on_each_pair's_order": {"agree": 1, "disagree": 0}, "mean_difference": 0.0005, "mean_absolute_difference_as_percent_of_the_mean_size": 8.3, "mean_absolute_difference_in_changes_between_members_as_percent_of_their_mean_size": 15.9}, "RPBE against r²SCAN+rVV10": {"on_each_member's_sign": {"agree": 2, "disagree": 0}, "on_each_pair's_order": {"agree": 1, "disagree": 0}, "mean_difference": -0.017, "mean_absolute_difference_as_percent_of_the_mean_size": 21.8, "mean_absolute_difference_in_changes_between_members_as_percent_of_their_mean_size": 4.9}}}, {"quantity": "energy at the step's foot, from the terrace, in eV", "methods_and_checks": ["Plane-wave PAW in the DFT code. Sites and paths were searched on a learned potential that was corrected to each member's first method, and were converged in every semilocal one, while any hybrid's values are single points. The steps lie only four to six rows apart, and wider terraces weren't tried. That, the slab's thinness and its k-mesh can each move a small value by a large part of itself. It is negative where the step's foot binds the adatom more strongly than the terrace does. It wasn't checked against measurements."], "members": [{"member": "a B step (with a triangular microfacet) of Al(111)", "r²SCAN+rVV10": -0.965, "PBEsol": -0.922, "RPBE": -0.739}, {"member": "a close-packed step of Al(100)", "r²SCAN+rVV10": -0.189}, {"member": "an A step (with a square microfacet) of Al(111)", "r²SCAN+rVV10": -1.051, "PBEsol": -0.968, "RPBE": -0.78}], "agreement": {"margin": 0.02, "all methods": {"on_each_member's_sign": {"agree": 2, "disagree": 0}, "on_each_pair's_order": {"agree": 1, "disagree": 0}}, "PBEsol against r²SCAN+rVV10": {"on_each_member's_sign": {"agree": 2, "disagree": 0}, "on_each_pair's_order": {"agree": 1, "disagree": 0}, "mean_difference": 0.063, "mean_absolute_difference_as_percent_of_the_mean_size": 6.2, "mean_absolute_difference_in_changes_between_members_as_percent_of_their_mean_size": 46.5}, "RPBE against r²SCAN+rVV10": {"on_each_member's_sign": {"agree": 2, "disagree": 0}, "on_each_pair's_order": {"agree": 1, "disagree": 0}, "mean_difference": 0.248, "mean_absolute_difference_as_percent_of_the_mean_size": 24.7, "mean_absolute_difference_in_changes_between_members_as_percent_of_their_mean_size": 52.3}}}, {"quantity": "adsorption energy at the step's foot, in eV", "methods_and_checks": ["Plane-wave PAW in the DFT code. Sites and paths were searched on a learned potential that was corrected to each member's first method, and were converged in every semilocal one, while any hybrid's values are single points. The steps lie only four to six rows apart, and wider terraces weren't tried. That, the slab's thinness and its k-mesh can each move a small value by a large part of itself. An adsorption energy is from the clean slab and the free atom, and is negative where the atom binds. Against 26 measured adsorption energies of metal atoms, nearly all on metals, r²SCAN+rVV10's median error is 26% (0.53 eV; always guessing the measured median gives 15%), and it binds too strongly in 21. That misses our mark of 10%."], "members": [{"member": "a B step (with a triangular microfacet) of Al(111)", "r²SCAN+rVV10": -3.985, "PBEsol": -4.013, "RPBE": -3.107}, {"member": "a close-packed step of Al(100)", "r²SCAN+rVV10": -4.056, "PBEsol": -4.051, "RPBE": -3.161}, {"member": "an A step (with a square microfacet) of Al(111)", "r²SCAN+rVV10": -4.112, "PBEsol": -4.095, "RPBE": -3.19}], "agreement": {"margin": 0.02, "all methods": {"on_each_member's_sign": {"agree": 3, "disagree": 0}, "on_each_pair's_order": {"agree": 3, "disagree": 0}}, "PBEsol against r²SCAN+rVV10": {"on_each_member's_sign": {"agree": 3, "disagree": 0}, "on_each_pair's_order": {"agree": 3, "disagree": 0}, "mean_difference": -0.002, "mean_absolute_difference_as_percent_of_the_mean_size": 0.4, "mean_absolute_difference_in_changes_between_members_as_percent_of_their_mean_size": 35.4}, "RPBE against r²SCAN+rVV10": {"on_each_member's_sign": {"agree": 3, "disagree": 0}, "on_each_pair's_order": {"agree": 3, "disagree": 0}, "mean_difference": 0.898, "mean_absolute_difference_as_percent_of_the_mean_size": 22.2, "mean_absolute_difference_in_changes_between_members_as_percent_of_their_mean_size": 34.6}}}]}